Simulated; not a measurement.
{"formula": "MgZrTi", "space_group": "Cmcm", "property": "magnetic ordering temperature, exchange couplings and magnons", "method": {"name": "r²SCAN linear response, with a classical Monte Carlo", "program": "The DFT code and UppASD 6.0.2"}, "notes": ["The spins are turned slightly, with all the electrons free to relax, and the energy is mapped on E = −Σ J e·e over pairs of unit vectors, so a positive J favours parallel spins.", "The model leaves out anisotropy, which can hold a collinear order against a small gain.", "The Curie–Weiss temperature is much rougher than an ordering temperature, and can have the wrong sign where couplings compete.", "A coupling's neighbours are the number of such pairs that an atom of its first site has, on average."], "caution": "Some of these results are doubtful; see the notes after them.", "structure": {"cell": {"a": 4.137, "b": 14.465, "c": 4.25}, "sites": [["Mg", "4c", 0, 0.2492, 0.25], ["Zr", "4c", 0, 0.9241, 0.25], ["Ti", "4c", 0, 0.5715, 0.25]], "relaxed_in": "r²SCAN", "starting_structure": "a calculated one from the Alexandria database"}, "values": {"neel_temperature_K": 111, "mean_field_temperature_K": 282, "curie_weiss_temperature_K": -307, "model_keeps_the_order": false, "magnon_bandwidth_meV": null, "mean_spins_with_what_they_induce_μB": {"Ti": 0.47}, "chief_couplings": [{"pair": "Ti–Ti", "distance_Å": 2.96, "neighbours": 2, "spins": "opposed", "J_meV": -36.6}, {"pair": "Ti–Ti", "distance_Å": 4.14, "neighbours": 2, "spins": "opposed", "J_meV": 2.6}, {"pair": "Ti–Ti", "distance_Å": 4.25, "neighbours": 2, "spins": "parallel", "J_meV": -9.3}, {"pair": "Ti–Ti", "distance_Å": 5.09, "neighbours": 4, "spins": "parallel", "J_meV": 3.5}, {"pair": "Ti–Ti", "distance_Å": 5.93, "neighbours": 4, "spins": "opposed", "J_meV": -1.8}, {"pair": "Ti–Ti", "distance_Å": 5.96, "neighbours": 4, "spins": "half opposed", "J_meV": -0.8}]}, "ground_state": {"method": "r²SCAN", "program": "dft", "energy_above_hull_meV_per_atom": 53, "magnetic_order": "antiferromagnetic"}, "notes_on_the_results": {"notes": ["The state that began with all its spins parallel has lost its moments, and lies 5.9 meV per spin above this order in r²SCAN, which is far less than parallel spins do in the model. So its spins don't follow the model, and none of these values can be relied on.", "In this calculation it is a metal.", "All of one atom's couplings add up to: Ti +72.7 meV. In such a sum each counts as positive where it favours this order. The model fades them out between 12 and 24 Å, and each sum is of the faded ones, though the chief couplings are given whole. In the model, parallel spins lie 76 meV per spin above this order, with the structure held.", "Cooled in UppASD, the model ends in a spiral or canted state, 0.15 meV per spin below this order. That gain is 0.4% of the cooled state's energy. In that state the Ti–Ti pairs at 5.96 Å that are opposed in this order have a mean cosine of 0.00, and the Ti–Ti pairs at 5.96 Å that are parallel in this order have a mean cosine of 0.00.", "In a classical Monte Carlo (UppASD) the cooled state orders at 111 K, against 282 K in mean field. That state isn't the collinear order that was calculated, but is nearly level with it and has no net moment either, so its temperatures are taken for the crystal's. In one direction its order has next to no stiffness, since its layers or chains are hardly coupled or since couplings cancel, and a lone layer or chain of such spins never quite orders. So the Monte Carlo's figure is only an estimate: the temperature at which the order spreads across the finite sample that was simulated, or across one of its layers. Whether and where the real crystal orders would depend on its anisotropy and on quantum fluctuations, which are left out. Couplings that oppose this order cancel 35% of those that favour it. The Monte Carlo's figure is sensitive to errors in that share.", "The response is on a k-mesh of 378 points, with a smearing of 0.1 eV.", "Moments this small change their size as they turn, which the model leaves out, so the temperatures may be wrong by a factor of two or more.", "A metal's distant couplings converge slowly. In our test on 142 metals of up to 16 atoms, by the force theorem, a k-mesh 1.5 times as fine, with the couplings faded out by 36 Å, changed the mean-field temperature by a median 1%. It changed those stiffnesses and magnon speeds that we would give as values by a median 3%, and one in ten by over 14%, and it reversed the order's stability against small turns in 9 of the metals.", "The remaining notes are on the crystal's structure and ground state.", "Only some starts reach its moments, and DFT often gives such a metal moments that the real one lacks, so this one's may not be real."]}, "run_times": {"this_property": ["r²SCAN single point (12 atoms, 60 k-points, spin-polarised, light settings): 16 s on 4 vCPUs (Intel Xeon).", "r²SCAN single point with exchange couplings (12 atoms, 378 k-points, spin-polarised): 6.9 min on 16 vCPUs (Intel Xeon).", "UppASD, classical Heisenberg Monte Carlo temperature scan with the model's ground state (4 spins and 1,824 couplings per cell, supercells of some thousands of spins): 9.3 min on 2 vCPUs (AMD EPYC).", "Together these used 2.2 vCPU-hours."]}}